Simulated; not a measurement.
{"formula": "Li2BaSb2", "space_group": "I4/mmm", "property": "refractive index and optical absorption", "method": {"name": "r²SCAN+rVV10 by independent particles, moved to HSE06's gap, without excitons, local fields, phonons or spin–orbit coupling", "program": "dft", "known_error": "In our tests on 54 crystals with direct gaps over 1.2 eV, it missed the refractive index measured below the gap by 3% on average, while Abbe numbers were about a quarter too high, and absorption near the edge was often only half the measured."}, "notes": ["If p, d or f levels of Sb form a band edge, spin–orbit coupling mixes them, which can brighten a weak or forbidden transition, though not one that parity forbids, and can shrink the spread between polarisations.", "Coordinates of k are in the reciprocal axes of the conventional cell."], "caution": "Some of these results are doubtful; see the notes after them.", "structure": {"cell": {"a": 4.795, "c": 11.654}, "sites": [["Li", "4d", 0, 0.5, 0.25], ["Ba", "2a", 0, 0, 0], ["Sb", "4e", 0, 0, 0.3769]], "relaxed_in": "r²SCAN+rVV10", "starting_structure": "a calculated one from the Open Quantum Materials Database"}, "values": {"refractive_index_at_long_wavelengths": 3.45, "electronic_permittivity": 12.0, "refractive_index_at_589_nm": 3.39, "refractive_index_at_589_nm_by_polarisation": {"across c": 3.38, "along c": 3.42}, "birefringence_at_long_wavelengths": 0.673, "birefringence_at_589_nm": 0.046, "abbe_number": null, "onset_of_direct_absorption_at_1_per_μm_eV": 0.87, "onset_above_band_gap_eV": 0.61, "onset_of_direct_absorption_at_10_per_μm_eV": 1.49, "direct_absorption_at_589_nm_per_μm": 30, "efficiency_of_an_ideal_solar_cell_0.5_μm_thick_by_direct_absorption_percent": 2.4}, "ground_state": {"method": "r²SCAN+rVV10", "program": "dft", "energy_above_hull_meV_per_atom": 0, "magnetic_order": "none"}, "notes_on_the_results": {"notes": ["Every transition is moved up by 0.21 eV, which makes the least direct gap 0.83 eV, as in HSE06. The band gap in HSE06 is 0.26 eV, and without phonons nothing is absorbed between the two.", "The transition across r²SCAN+rVV10's least direct gap, at the zone-boundary point k = (0, 0, 1), is forbidden or nearly so: its Kane energy 2|p|²/m is under 0.01 eV. The first transition at that point whose mean Kane energy is 1 eV or more lies 0.11 eV higher.", "Some polarisation reaches 1 per μm at 0.86 eV, and at 1.03 eV all of them do, a spread of 0.16 eV. By axis, it is first reached at 0.86 eV across c and 1.03 eV along c.", "Up to 8 eV, the mean ε₂, smoothed by 0.1 eV, has peaks of 11 at 1.9 eV, 15 at 3.3 eV and 8.6 at 5.6 eV.", "Light of 589 nm lies above the direct gap, so the index there is the real part of a complex one, which we haven't tested and which can change fast with the wavelength. The mean index doesn't rise from 656 nm to 486, where it is 3.75 and 2.80, so it has no Abbe number.", "The mean indices, the absorption, its onsets and the efficiency are from n and k averaged over the three principal polarisations, whose permittivities are the eigenvalues of the complex tensor. The electronic permittivity is the mean of those eigenvalues in the static limit, and so needn't be the mean index squared. At 589 nm the three polarisations have indices of 3.38, 3.38 and 3.42, and coefficients 4πk/λ of 16, 16 and 57 per μm. Where the polarisations differ much, a real film or powder can be far from their mean, depending on its grains' size and orientation.", "Sunlight (AM1.5G) offers 69.0 mA/cm² above the band gap of 0.26 eV, of which a film 500 nm thick on a mirror, with no reflection at its front, absorbs 52.0 by direct transitions. With only the radiative loss of a perfect absorber with that gap, a film's efficiency would be 2.4%.", "Spin–orbit coupling, which is left out, narrows the least direct gap by 0.21 eV, and may move the onsets by as much. A solar cell's efficiency could be far from this one.", "The onsets share the error of HSE06's gap. In our tests on 27 semiconductors to which it gave under 1 eV, HSE06 missed the measured gap by 0.2 eV on average.", "The remaining notes are on the crystal's structure and ground state.", "In r²SCAN+rVV10, a gap as narrow as this crystal's is often half the real one, or less."]}, "run_times": {"this_property": ["HSE06 single point with band energies, 2 runs (5 atoms, 147 k-points): 13 s (bands at 3 k-points) and 22 s (bands at 6 k-points) on 16 vCPUs (Intel Xeon).", "r²SCAN+rVV10 single point with independent-particle optics (5 atoms, 243 k-points, 53 bands, k·p interpolation between the k-points): 38 s on 4 vCPUs (Intel Xeon).", "r²SCAN+rVV10 single point with independent-particle optics (5 atoms, 243 k-points, 1 k-point for the optics, 14 empty bands): 21 s on 4 vCPUs (Intel Xeon).", "Together these used 13 vCPU-minutes."]}}